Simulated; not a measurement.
{"formula": "Ba3Mg3In8", "space_group": "Immm", "property": "electric field gradients and quadrupole couplings", "method": {"name": "r²SCAN", "program": "dft", "known_error": "In our tests on 74 crystals, 83 quadrupole couplings of various elements lay typically 10% from the measured ones, and within 25% four times in five, though small ones can be far off."}, "notes": ["The gradients are for atoms at rest. Vzz is the tensor's principal value of largest size. A coupling is the size of eQVzz/h, for the isotope's tabulated quadrupole moment Q (Stone, IAEA, INDC(NDS)-0833, 2021). A site's number counts its element's sites in the structure's order.", "Spin–orbit coupling is left out, which can move the gradients at and beside In. In our tests it moved some heavy elements' by next to nothing, and Bi's in Bi₂Se₃ by over half."], "caution": "Some of these results are doubtful; see the notes after them.", "structure": {"cell": {"a": 5.034, "b": 10.929, "c": 14.89}, "sites": [["Ba", "2a", 0, 0, 0], ["Ba", "4i", 0, 0, 0.298], ["Mg", "2d", 0.5, 0, 0.5], ["Mg", "4h", 0, 0.1918, 0.5], ["In", "8l", 0, 0.2831, 0.1407], ["In", "8l", 0, 0.3627, 0.3403]], "relaxed_in": "r²SCAN", "starting_structure": "a calculated one from the Alexandria database"}, "values": {"sites": {"Ba1": {"Vzz_1e21_V_per_m2": -1.4, "asymmetry": 0.72, "isotope": "137Ba", "quadrupole_coupling_size_MHz": 7.97, "highest_NQR_line_MHz": 4.31}, "Ba2": {"Vzz_1e21_V_per_m2": -4.64, "asymmetry": 0.13, "isotope": "137Ba", "quadrupole_coupling_size_MHz": 26.5, "highest_NQR_line_MHz": 13.3}, "Mg1": {"Vzz_1e21_V_per_m2": 0.24, "asymmetry": 0.44, "isotope": "25Mg", "quadrupole_coupling_size_MHz": 1.17, "highest_NQR_line_MHz": 0.34}, "Mg2": {"Vzz_1e21_V_per_m2": 0.32, "asymmetry": 0.28, "isotope": "25Mg", "quadrupole_coupling_size_MHz": 1.52, "highest_NQR_line_MHz": 0.45}, "In1": {"Vzz_1e21_V_per_m2": -7.7, "asymmetry": 0.93, "Vzz_axis": "along b", "isotope": "115In", "quadrupole_coupling_size_MHz": 144, "highest_NQR_line_MHz": 22.2}, "In2": {"Vzz_1e21_V_per_m2": -3.51, "asymmetry": 0.9, "Vzz_axis": "along a", "isotope": "115In", "quadrupole_coupling_size_MHz": 65.5, "highest_NQR_line_MHz": 10.2}}}, "ground_state": {"method": "r²SCAN", "program": "dft", "energy_above_hull_meV_per_atom": 30, "magnetic_order": "none"}, "notes_on_the_results": {"notes": ["At In2, a coarser mesh of k-points changes the gradient by 7%.", "By Löwdin's projections, In1's p orbital along the axis of Vzz holds 0.85 electrons, and the two across it 0.75 each on average; In2's p orbital along the axis of Vzz holds 0.74 electrons, and the two across it 0.75 each on average. These counts move charge from anions to cations, so they compare only between sites with like neighbours, and to about 0.03 electron. In our tests an imbalance of under 0.2 electron followed the gradient poorly.", "At Ba1, Ba2, Mg1 and Mg2, a coarser mesh of k-points may change the gradient by up to a quarter, or by 0.04 × 10²¹ V/m² where it is small.", "Where the asymmetry is near 1, Vzz's sign and axis say little."]}, "run_times": {"this_property": ["r²SCAN single point with electric field gradients, 2 runs (14 atoms): 13 s (288 k-points) and 16 s (432 k-points) on 16 vCPUs (AMD EPYC).", "r²SCAN single point (14 atoms, 288 k-points): 18 s on 16 vCPUs (AMD EPYC).", "Together these used 13 vCPU-minutes."]}}